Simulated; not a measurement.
{"material": "amorphous Ta₂O₅", "defect": "Mg in place of Ta", "method": "These results are calculated by density functional theory, in the hybrid HSE06 unless a key names another functional. The film is modelled by 6 periodic cells, with no surface, which were chosen from 8 for a low energy and a wide gap. First the learned potential PET-MAD-S 1.6 quenched them from the melt at about 70 K/ps, with springs to keep hot anions from pairing. r²SCAN then aged each by keeping whichever of over 100 local disturbances lowered it, and r²SCAN+rVV10 relaxed it to zero stress. Plain r²SCAN then relaxed its atoms once more. Each site is a random Ta atom of a cell. The film only relaxes about the defect, and isn't melted or annealed with it, so an impurity that was there during growth may be bonded otherwise. Our plane-wave PAW DFT code relaxed each charge at fixed volume and spin, first in r²SCAN (500 eV) from distorted starts and from the neighbouring charges' structures, and then in HSE06 (450 eV) from the best of those, at Γ. Spin–orbit coupling and zero-point motion are left out. Charged cells have Kumagai and Oba's correction, and vertical levels that of Gake et al., both in our own code, with the film's dielectric constants from perturbation theory in r²SCAN, at Γ in one to three of its cells.", "known_error": "In our tests, mostly on vacancies, H and main-group guests in oxides and nitrides, a site's thermodynamic level in HSE06 moved by 0.05 eV in VASP at the same structures (root mean square), by 0.2 in a cell four times as large, and by 0.2 with 60% more starts, which moved a mean of six sites by 0.1. Most hardly moved, and a few by 1 eV or more. Those starts moved HSE06's vertical levels by 0.4 eV, and formation energies in both HSE06 and r²SCAN by 0.2, apart from two sites in Si₃N₄. Where we compared them, HSE06's gaps of such cells lay from about 1.5 eV under measured ones (SiO₂ and AlN) to about 1 over (Nb₂O₅), so whether a level near an edge is in a real film's gap isn't settled.", "check_against_measurements": "In HSE06, eleven vertical levels in amorphous oxides were 0.9 eV from measured absorption, photoemission and detrapping energies (root mean square), which misses our bar of 0.6, though an absorption also has the attraction that these leave out. The error in a change was 1.2 eV, against 2.1 for predicting none. HSE06's thermodynamic levels in two silicate glasses failed against redox potentials in melts: under 80% of pairs were in order, and changes were worse than predicting none. A melt compensates each charge and these cells don't, and the errors follow the defect's charge, by about 1 eV for each unit.", "definitions": "A level is the Fermi level at which two relaxed charges are equal in energy, whatever barrier lies between them. A vertical level keeps the atoms of its first charge, and has no attraction between electron and hole. Each method's edges are its own highest filled and lowest empty levels of the same cell with nothing added. They can be tail states, and they and the film's own traps can lie on the miscoordinated atoms that a fast quench leaves. U is the level at which a charge gains an electron less that at which it loses one. It is given only at sites where every carrier is on or beside the defect, and the spin on the Mg changes in both steps with no bond between anions made or broken, so its mean needn't be the difference of the mean levels. A carrier counts as spread if under about half of it lies in a sphere of 15 atoms' volume. So small a cell can't hold a shallow, hydrogen-like state. A state with no unpaired electron is spin-restricted. Each method has its own state of each charge, which is the lowest that it found, except that one with a spread carrier has to be 0.7 eV lower to count, and one with a carrier trapped elsewhere 0.5 eV. Charges that weren't tried can be lower, as the film itself can trap further carriers. A bond is any contact within 0.45 Å of the covalent radii's sum that no third atom bridges at over 80°. Formation energies have the Fermi level at the method's own valence edge, and exchange atoms with hcp Mg and bcc Ta. They leave out what the glass itself gained, where undoing the defect shows a gain. If the Mg held all the change, its formal valence would be the charge plus 5. An atom's spin or share is that in its Voronoi cell.", "charges_tried": ["−1", "−2", "−3"], "site": "6 of 6", "place_angstrom": [2.13, 10.98, 0.42], "bonds_of_the_Ta_that_was_there_in_r2scan": "O at 1.86, O at 1.87, O at 1.88, O at 1.97, O at 2.12, O at 2.13 Å", "the_host_cells_atoms_by_number_of_bonds_in_r2scan": {"O": {"2": 54, "3": 21}, "Ta": {"4": 1, "5": 9, "6": 18, "7": 2}}, "structure_before_relaxing_made_from_the_r2scan_host": {"lattice_angstrom": [[11.771, -0.259, -0.158], [-0.258, 11.714, 0.072], [-0.147, 0.063, 10.835]], "positions_angstrom": {"O1": [6.88, 5.65, 2.78], "O2": [3.8, 0.93, 8.19], "O3": [10.75, 1.14, 3.87], "O4": [6.19, 8.53, 7.12], "O5": [8.62, 11.17, 3.33], "O6": [0.07, 5.25, 7.31], "O7": [11.25, 5.93, 4.68], "O8": [5.7, 2.17, 9.89], "O9": [7.59, 6.25, 7.73], "O10": [4.79, 5.9, 7.98], "O11": [0.36, 3.97, 9.86], "O12": [8.88, 4.71, 0.42], "O13": [8.34, 9.63, 6.53], "O14": [4.68, 4.22, 3.54], "O15": [10.03, 8.7, 3.91], "O16": [6.92, 3.32, 1.42], "O17": [3.72, 3.0, 0.75], "O18": [0.02, 7.33, 10.18], "O19": [7.99, 8.76, 2.0], "O20": [2.47, 4.02, 6.28], "O21": [2.38, 10.32, 9.46], "O22": [5.54, 10.63, 3.24], "O23": [1.29, 1.76, 7.26], "O24": [2.24, 11.01, 6.67], "O25": [1.93, 5.25, 3.95], "O26": [4.18, 1.75, 5.39], "O27": [5.2, 10.63, 8.81], "O28": [0.22, 9.36, 5.98], "O29": [8.71, 3.28, 3.51], "O30": [5.91, 9.42, 0.52], "O31": [2.63, 3.12, 8.89], "O32": [11.24, 0.87, 9.79], "O33": [4.19, 6.58, 5.5], "O34": [7.0, 7.18, 4.82], "O35": [10.67, 11.43, 1.7], "O36": [6.95, 1.12, 4.34], "O37": [3.32, 9.97, 1.47], "O38": [2.08, 2.46, 3.25], "O39": [4.24, 0.28, 0.14], "O40": [1.94, 1.11, 10.06], "O41": [7.75, 3.27, 7.35], "O42": [1.88, 0.48, 1.67], "O43": [-0.07, 3.37, 5.35], "O44": [5.27, 11.01, 6.23], "O45": [9.28, 1.61, 5.73], "O46": [8.77, 1.92, 9.84], "O47": [9.37, 9.86, 0.3], "O48": [9.12, 7.62, 10.1], "O49": [10.74, 8.2, 1.55], "O50": [4.25, 6.86, 3.08], "O51": [7.81, 0.35, 7.66], "O52": [9.7, 5.87, 2.59], "O53": [6.9, 6.97, 10.6], "O54": [10.74, 9.3, 8.57], "O55": [1.86, 6.74, 6.01], "O56": [1.03, 7.52, 3.08], "O57": [8.87, 1.57, 1.63], "O58": [0.51, 10.06, 0.28], "O59": [6.21, 4.84, 5.71], "O60": [0.43, 10.75, 3.52], "O61": [9.99, 5.4, 8.98], "O62": [2.64, 8.86, 4.65], "O63": [4.86, 3.24, 7.58], "O64": [4.79, 1.31, 2.74], "O65": [1.16, 0.84, 4.98], "O66": [9.68, 7.58, 6.49], "O67": [11.65, 2.16, 1.5], "O68": [6.76, 0.35, 0.83], "O69": [10.55, 11.29, 6.5], "O70": [6.91, 4.48, 9.39], "O71": [3.49, 8.67, 7.61], "O72": [2.02, 6.32, 8.67], "O73": [3.15, 11.3, 4.21], "O74": [10.78, 2.15, 7.67], "O75": [7.52, 9.66, 9.23], "Ta76": [7.51, 8.73, 10.9], "Ta77": [8.28, 4.61, 2.24], "Ta78": [7.33, 2.0, 0.21], "Ta79": [5.55, 5.86, 4.2], "Ta80": [9.51, 9.79, 2.37], "Ta81": [8.82, 1.89, 7.7], "Ta82": [6.67, 10.31, 7.66], "Ta83": [0.74, 2.27, 9.05], "Ta84": [7.74, 7.66, 6.42], "Ta85": [3.79, 2.84, 2.63], "Ta86": [1.61, 10.39, 4.97], "Ta87": [8.26, 5.8, 9.72], "Ta88": [5.14, 0.19, 4.53], "Ta89": [2.67, 7.04, 4.08], "Ta90": [10.46, 1.18, 0.57], "Ta91": [0.7, 1.01, 3.05], "Ta92": [11.39, 1.3, 5.82], "Ta93": [3.27, 2.45, 6.86], "Ta94": [0.82, 4.99, 5.5], "Ta95": [3.26, 6.86, 7.36], "Ta96": [0.15, 5.69, 9.08], "Ta97": [8.71, 1.35, 3.82], "Ta98": [3.45, 10.6, 8.03], "Ta99": [10.39, 9.36, 6.75], "Ta100": [3.81, 2.0, 9.96], "Ta101": [5.1, 10.8, 1.44], "Ta102": [10.8, 8.6, 10.43], "Ta103": [10.94, 7.14, 3.25], "Ta104": [6.14, 4.61, 7.6], "Mg105": [2.13, 10.98, 0.42]}}, "gap_in_hse06_ev": 4.88, "gap_in_r2scan_ev": 3.79, "levels": [{"charges": "−1/−2", "above_valence_edge_in_hse06_ev": 2.85, "below_conduction_edge_in_hse06_ev": 2.03, "above_valence_edge_in_r2scan_ev": 1.94, "notes_on_hse06": ["Here the spin changes on the atoms beside the Mg, and hardly on the Mg itself."]}, {"charges": "−2/−3", "above_valence_edge_in_hse06_ev": 1.87, "below_conduction_edge_in_hse06_ev": 3.01, "above_valence_edge_in_r2scan_ev": 1.09, "notes_on_hse06": ["Here the spin changes on the atoms beside the Mg, and hardly on the Mg itself."]}, {"charges": "−1/−3", "above_valence_edge_in_hse06_ev": 2.36, "below_conduction_edge_in_hse06_ev": 2.52, "above_valence_edge_in_r2scan_ev": 1.51}], "vertical_levels": [{"from_charge": "−2", "to_charge": "−3", "above_valence_edge_in_hse06_ev": 3.7, "below_conduction_edge_in_hse06_ev": 1.18}, {"from_charge": "−3", "to_charge": "−2", "above_valence_edge_in_hse06_ev": 0.51, "below_conduction_edge_in_hse06_ev": 4.37}], "states_in_hse06": [{"charge": "−1", "unpaired_electrons": 0, "carriers": "on or beside the defect", "lowest_of_the_charges_tried_at_fermi_levels": "below 2.36 eV", "formation_energy_in_r2scan_ev": 7.04, "correction_included_in_hse06_ev": 0.25, "bonds_of_the_added_Mg": "O at 1.89, O at 1.94, O at 1.98, O at 1.98, O at 2.21 Å", "new_bonds_between_anions": ["O37–O42 at 1.43 Å"], "other_minima": [{"uncorrected_energy_over_this_in_hse06_ev": 0.28, "unpaired_electrons": 0}], "unpaired_electrons_tried_in_either_method": [0, 2], "starts": {"HSE06": 2, "r²SCAN": 23}, "largest_force_ev_per_angstrom": 0.016, "relaxed_positions_of_atoms_that_moved_over_0.15_angstrom": {"O1": [7.06, 5.44, 2.93], "O3": [10.92, 1.0, 3.89], "O11": [0.33, 4.13, 9.85], "O12": [8.76, 5.16, 0.39], "O16": [7.28, 3.24, 1.31], "O18": [0.07, 7.47, 10.25], "O19": [7.85, 8.66, 1.91], "O21": [2.47, 9.97, 9.84], "O24": [1.92, 10.79, 7.13], "O27": [5.16, 10.71, 8.55], "O29": [9.13, 3.07, 3.11], "O30": [5.65, 9.52, 0.58], "O32": [11.04, 1.01, 9.6], "O35": [10.79, 10.93, 2.22], "O36": [7.05, 1.42, 4.18], "O37": [3.02, 10.66, 2.05], "O38": [2.02, 2.3, 3.22], "O40": [1.78, 1.28, 10.12], "O41": [7.72, 3.36, 7.09], "O42": [2.45, 0.11, 1.93], "O44": [5.93, 11.31, 6.05], "O46": [8.52, 2.37, 9.49], "O47": [9.25, 10.13, 0.48], "O48": [9.01, 7.89, 10.17], "O51": [8.06, 0.41, 7.7], "O52": [9.94, 5.77, 2.56], "O53": [6.72, 7.25, 10.26], "O57": [9.16, 1.14, 0.93], "O58": [-0.01, 10.56, 0.08], "O60": [0.88, 10.49, 3.64], "O61": [9.97, 5.7, 8.95], "O62": [2.73, 8.76, 4.81], "O65": [1.26, 0.67, 5.1], "O67": [11.97, 1.25, 1.31], "O70": [6.95, 4.64, 9.31], "O73": [3.43, 11.18, 4.9], "O74": [10.8, 2.28, 7.55], "O75": [7.49, 9.99, 9.33], "Ta76": [7.28, 8.92, 10.86], "Ta77": [8.48, 4.6, 2.17], "Ta78": [7.47, 1.91, 0.11], "Ta80": [9.32, 9.7, 2.52], "Ta81": [8.85, 2.06, 7.67], "Ta82": [6.76, 10.46, 7.6], "Ta86": [1.77, 10.29, 5.27], "Ta87": [8.2, 6.06, 9.6], "Ta88": [5.31, 0.35, 4.54], "Ta90": [10.71, 0.18, 0.42], "Ta91": [0.82, 0.62, 3.13], "Ta98": [3.28, 10.49, 8.36], "Ta101": [4.96, 11.0, 1.49], "Mg105": [1.87, 11.16, 0.22]}}, {"charge": "−2", "unpaired_electrons": 1, "carriers": "on or beside the defect", "formation_energy_in_r2scan_ev": 8.97, "correction_included_in_hse06_ev": 0.6, "bonds_of_the_added_Mg": "O at 1.91, O at 1.95, O at 2.01, O at 2.06, O at 2.18, O at 2.22 Å", "atoms_with_most_spin": [{"atom": "O42", "spin": 0.82, "from_the_added_atom_angstrom": 2.0, "bonds": "Mg at 1.95, Ta at 1.96 Å"}, {"atom": "O60", "spin": 0.12, "from_the_added_atom_angstrom": 3.2, "bonds": "Ta at 1.89, Ta at 1.94 Å"}], "other_minima": [{"uncorrected_energy_over_this_in_hse06_ev": 0.23, "unpaired_electrons": 1}], "unpaired_electrons_tried_in_either_method": [1], "starts": {"HSE06": 3, "r²SCAN": 16}, "largest_force_ev_per_angstrom": 0.023, "relaxed_positions_of_atoms_that_moved_over_0.15_angstrom": {"O1": [7.0, 5.45, 2.87], "O2": [3.65, 0.89, 8.36], "O5": [8.45, 11.09, 3.46], "O8": [5.51, 2.28, 10.11], "O12": [8.78, 5.01, 0.36], "O15": [9.89, 8.5, 3.93], "O16": [7.2, 3.14, 1.39], "O17": [3.47, 3.02, 0.88], "O18": [0.14, 7.43, 10.28], "O19": [7.85, 8.63, 1.87], "O21": [2.26, 10.03, 9.66], "O22": [5.46, 10.79, 3.13], "O24": [2.11, 10.87, 6.93], "O26": [4.18, 1.69, 5.59], "O27": [5.17, 10.66, 8.63], "O29": [9.05, 3.07, 3.18], "O30": [5.76, 9.31, 0.37], "O32": [10.96, 0.96, 9.63], "O35": [10.72, 10.96, 2.27], "O36": [6.99, 1.35, 4.25], "O37": [3.26, 9.8, 1.56], "O38": [1.89, 2.39, 3.36], "O40": [1.69, 1.21, 10.22], "O41": [7.73, 3.36, 7.09], "O42": [2.23, 0.33, 1.94], "O44": [5.7, 11.08, 6.0], "O46": [8.35, 2.12, 9.48], "O47": [9.23, 10.12, 0.48], "O48": [9.11, 7.82, 10.18], "O51": [7.87, 0.38, 7.52], "O52": [9.88, 5.71, 2.55], "O53": [6.83, 7.18, 10.21], "O57": [9.09, 1.12, 1.04], "O58": [-0.01, 10.54, 0.17], "O60": [0.96, 10.58, 3.43], "O61": [10.03, 5.66, 8.96], "O62": [2.69, 8.75, 4.81], "O64": [4.67, 1.53, 2.92], "O65": [1.09, 0.61, 5.11], "O67": [11.78, 1.37, 1.37], "O68": [6.66, 0.19, 0.7], "O69": [10.49, 11.32, 6.64], "O70": [6.97, 4.59, 9.29], "O73": [3.3, 11.24, 4.55], "O74": [10.7, 2.26, 7.59], "O75": [7.58, 9.91, 9.2], "Ta76": [7.4, 8.89, 10.77], "Ta77": [8.39, 4.52, 2.14], "Ta78": [7.33, 1.78, 0.15], "Ta80": [9.28, 9.66, 2.53], "Ta85": [3.55, 2.94, 2.75], "Ta86": [1.75, 10.32, 5.13], "Ta87": [8.24, 5.99, 9.59], "Ta88": [5.24, 0.3, 4.46], "Ta90": [10.63, 0.19, 0.47], "Ta91": [0.73, 0.73, 3.13], "Ta93": [3.28, 2.42, 7.02], "Ta98": [3.28, 10.53, 8.32], "Ta100": [3.66, 1.94, 10.15], "Ta101": [4.84, 10.62, 1.35], "Mg105": [1.95, 10.91, 0.43]}}, {"charge": "−3", "unpaired_electrons": 0, "lowest_of_the_charges_tried_at_fermi_levels": "above 2.36 eV", "formation_energy_in_r2scan_ev": 10.06, "correction_included_in_hse06_ev": 1.02, "bonds_of_the_added_Mg": "O at 1.98, O at 2.03, O at 2.06, O at 2.09, O at 2.14, O at 2.17 Å", "unpaired_electrons_tried_in_either_method": [0], "starts": {"HSE06": 2, "r²SCAN": 9}, "largest_force_ev_per_angstrom": 0.011, "relaxed_positions_of_atoms_that_moved_over_0.15_angstrom": {"O1": [6.94, 5.41, 2.85], "O2": [3.67, 0.9, 8.33], "O5": [8.51, 11.11, 3.46], "O8": [5.56, 2.29, 10.09], "O9": [7.62, 6.25, 7.58], "O12": [8.78, 5.06, 0.37], "O14": [4.47, 4.18, 3.44], "O15": [9.91, 8.54, 3.94], "O16": [7.24, 3.16, 1.37], "O17": [3.48, 3.06, 0.81], "O18": [0.16, 7.47, 10.27], "O19": [7.9, 8.68, 1.87], "O21": [2.29, 10.14, 9.76], "O22": [5.54, 10.76, 3.15], "O24": [2.08, 10.82, 6.96], "O26": [4.22, 1.73, 5.57], "O27": [5.17, 10.65, 8.6], "O28": [0.12, 9.41, 5.86], "O29": [9.07, 3.13, 3.18], "O30": [5.78, 9.33, 0.39], "O32": [11.0, 0.96, 9.63], "O35": [10.78, 11.0, 2.27], "O36": [7.07, 1.35, 4.24], "O37": [3.3, 9.9, 1.61], "O38": [1.84, 2.55, 3.57], "O40": [1.73, 1.23, 10.19], "O41": [7.75, 3.35, 7.11], "O42": [2.43, 0.81, 2.0], "O44": [5.79, 11.11, 5.99], "O46": [8.42, 2.11, 9.48], "O47": [9.29, 10.15, 0.45], "O48": [9.14, 7.84, 10.18], "O51": [7.92, 0.37, 7.54], "O52": [9.85, 5.77, 2.56], "O53": [6.85, 7.21, 10.2], "O57": [9.11, 1.15, 1.11], "O58": [0.05, 10.58, 0.21], "O60": [1.05, 10.62, 3.39], "O61": [10.04, 5.67, 8.98], "O62": [2.72, 8.77, 4.82], "O64": [4.81, 1.49, 2.89], "O65": [1.13, 0.59, 5.1], "O67": [11.8, 1.42, 1.35], "O68": [6.73, 0.19, 0.68], "O70": [7.0, 4.59, 9.29], "O73": [3.37, 11.23, 4.62], "O75": [7.59, 9.92, 9.21], "Ta76": [7.43, 8.91, 10.77], "Ta77": [8.38, 4.55, 2.15], "Ta78": [7.38, 1.79, 0.13], "Ta79": [5.47, 5.69, 4.13], "Ta80": [9.35, 9.7, 2.52], "Ta82": [6.69, 10.39, 7.54], "Ta85": [3.46, 2.7, 2.66], "Ta86": [1.75, 10.34, 5.1], "Ta87": [8.26, 6.01, 9.59], "Ta88": [5.3, 0.31, 4.44], "Ta90": [10.66, 0.24, 0.49], "Ta91": [0.9, 0.8, 3.06], "Ta98": [3.26, 10.54, 8.35], "Ta100": [3.7, 1.97, 10.12], "Ta101": [4.9, 10.66, 1.37], "Mg105": [2.02, 11.08, 0.58]}}]}